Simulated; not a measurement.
{"formula": "Mg2V3O8", "space_group": "C2/m", "property": "dielectric response", "method": {"name": "r²SCAN+U (U = 1 eV on V) finite displacements for the vibrations and the Born charges, by forces and Berry phases, and HSE06 perturbation theory for the electronic permittivity, at 0 K, in its magnetic order and averaged over that order's domains", "program": "dft", "known_error": "In our tests of this method on magnetic insulators in which HSE06 gave a value, most of them with a U, the electronic permittivity was typically 5% from the measured one (12 crystals, whose mean errors reached 10%), and the static one typically 7% (15, many measured at room temperature, whose mean errors reached 21%)."}, "notes": ["Perturbation theory here doesn't take r²SCAN with spin, so the electronic permittivity is HSE06's, on the same structure.", "The indices and the reflectance, at normal incidence, hold well below the gap and above the vibrations, and the polarisability is by Clausius and Mossotti's relation. A single permittivity is a mean over directions, and the single index and the reflectance follow from the mean electronic permittivity. The principal indices are listed lowest first, and the birefringence is their spread.", "Tensors have x along a and y in the plane of a and b, and a Born tensor is that of the atom at its site's listed position, with a row for each direction of the field. An element's sites are numbered in the structure's order.", "The listed frequencies are harmonic, at Γ and transverse, with each degenerate set given once. Stability away from Γ wasn't calculated.", "The remaining notes are on the crystal's structure and ground state.", "r²SCAN+U can choose the wrong magnetic order, or give one to a crystal that really has none.", "A U can give moments to a compound with one d electron that really has none, as it does the metal SrVO₃, and VO₂, whose ions really pair."], "caution": "Some of these results are doubtful; see the notes after them.", "structure": {"cell": {"a": 10.41, "b": 5.891, "c": 4.78, "beta": 111.38}, "sites": [["Mg", "4i", 0.2724, 0, 0.8414], ["V", "2a", 0, 0, 0], ["V", "4h", 0, 0.2765, 0.5], ["O", "4i", 0.1053, 0, 0.4023], ["O", "4i", 0.3922, 0, 0.5847], ["O", "8j", 0.116, 0.2263, 0.8941]], "relaxed_in": "r²SCAN+U (U = 1 eV on V)", "starting_structure": "a calculated one from the Alexandria database"}, "values": {"static_permittivity": 23.6, "electronic_permittivity": 4.56, "ionic_permittivity": 19.1, "refractive_index": 2.14, "principal_refractive_indices": [1.865, 2.212, 2.307], "birefringence": 0.441, "reflectance_below_the_gap": 0.131, "electronic_polarisability_Å3_per_formula_unit": 17.7, "static_permittivity_tensor": [[11.3, 0, -2.3], [0, 18.3, 0], [-2.3, 0, 41.3]], "electronic_permittivity_tensor": [[3.53, 0, -0.3], [0, 4.89, 0], [-0.3, 0, 5.27]], "born_charges_e": [{"site": "Mg", "mean": 2.46, "tensor": [[2.9, 0, 0.29], [0, 2.0, 0], [0.71, 0, 2.49]]}, {"site": "V1", "mean": 4.94, "tensor": [[3.22, 0, -1.51], [0, 4.24, 0], [-2.11, 0, 7.34]]}, {"site": "V2", "mean": 4.3, "tensor": [[2.06, 0, -0.23], [0, 5.27, 0], [0.17, 0, 5.58]]}, {"site": "O1", "mean": -2.42, "tensor": [[-1.37, 0, 0.24], [0, -2.26, 0], [0.21, 0, -3.61]]}, {"site": "O2", "mean": -2.08, "tensor": [[-1.8, 0, 0.38], [0, -3.0, 0], [0.39, 0, -1.45]]}, {"site": "O3", "mean": -2.37, "tensor": [[-1.7, -0.46, 0.04], [-0.31, -2.07, 0.82], [-0.21, 0.52, -3.34]]}], "infrared_active_frequencies_cm-1": [165, 227, 231, 265, 273, 299, 327, 340, 342, 364, 452, 453, 498, 525, 570, 635, 637, 708], "permittivity_that_each_adds": [3.7, 0.0, 5.11, 0.43, 0.06, 3.35, 2.47, 1.05, 0.53, 0.15, 0.77, 0.11, 0.05, 0.08, 0.89, 0.02, 0.11, 0.16], "other_optical_frequencies_cm-1": [170, 227, 229, 245, 272, 285, 331, 360, 391, 401, 446, 466, 492, 561, 630, 642, 703, 723], "highest_polar_longitudinal_frequency_cm-1": 853}, "ground_state": {"method": "r²SCAN+U", "program": "dft", "energy_above_hull_meV_per_atom": 51, "magnetic_order": "antiferromagnetic"}, "notes_on_the_results": {"notes": ["Of the 19.1 that the ions add to the mean permittivity, 5.11 comes from the vibration at 231 cm⁻¹ (kinetic energy 60% O, 24% V and 16% Mg), 3.70 from that at 165 cm⁻¹ (87% V) and 3.35 from that at 299 cm⁻¹ (58% O and 33% Mg). The polar vibrations' mean frequency, weighted by what each adds and taken over inverse squares, is 243 cm⁻¹.", "The lowest optical vibration's kinetic energy is 87% V, and the highest one's 95% O.", "Where the gap without exact exchange is narrow or closed, as it is here, HSE06's electronic permittivity can be far off.", "The structure's symmetry forbids piezoelectricity.", "For comparison, the crystal was relaxed again and calculated wholly in PBEsol, with a U of 2.4 eV on V. Its volume there is 0.4% smaller. That gives a mean electronic permittivity of 5.69 and a static one of 23.8, with the lowest vibration at 170 cm⁻¹. That relaxation, and any run in PBEsol with phonons or Berry phases, count in this record's times, but not in its values.", "The remaining notes are on the crystal's structure and ground state.", "Another structure of this formula, one from the Materials Project in space group P31c, lies 8 meV per atom below the crystal."]}, "run_times": {"this_property": ["r²SCAN+U finite-difference Γ-point phonons with their ground state (26 atoms, 96 k-points, spin-polarised): 1.9 h on 16 vCPUs (AMD EPYC).", "r²SCAN+U single point with Berry-phase polarisation, 40 runs (26 atoms, 224 k-points, spin-polarised): 4.4 to 9.2 min each on 16 vCPUs, summing to 4.3 h.", "HSE06 single point (26 atoms, 32 k-points, spin-polarised): 7.7 min on 16 vCPUs (AMD EPYC).", "HSE06 DFPT permittivity and Born charges with their ground state (26 atoms, 32 k-points, spin-polarised): 67 min on 32 vCPUs (AMD EPYC).", "PBEsol+U single point, 2 runs (26 atoms, 32 k-points, spin-polarised): 19 to 21 s each on 4 vCPUs (AMD EPYC).", "PBEsol+U single point, 2 runs (26 atoms, spin-polarised): 29 s (160 k-points) and 34 s (192 k-points) on 16 vCPUs (AMD EPYC).", "PBEsol+U search for the lowest filling of the orbitals (26 atoms, 12 k-points, spin-polarised, light settings): 58 s on 4 vCPUs (AMD EPYC).", "PBEsol+U relaxation (26 atoms, 80 k-points, spin-polarised, 7 steps): 27 s on 16 vCPUs (AMD EPYC).", "PBEsol+U single point with band energies, 3 runs (26 atoms, 160 k-points, spin-polarised): from 23 s (bands at 45 k-points) to 68 s (bands at 281 k-points) on 16 vCPUs (AMD EPYC), summing to 2.0 min.", "PBEsol+U DFPT Γ-point phonons, permittivity and Born charges with their ground state (26 atoms, 96 k-points, 384-point k-mesh for the field's response in a reduced basis, spin-polarised): 79 min on 32 vCPUs (AMD EPYC).", "Together these used 179 vCPU-hours."]}}